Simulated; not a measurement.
{"formula": "TbCrO4", "space_group": "I4_1/a", "property": "orbital make-up of the electronic states", "method": {"name": "r²SCAN+U (U = 1 eV on Cr), with Löwdin's projections of the states", "program": "our DFT code", "known_error": "In our tests on eleven compounds of Cr to Ni, VASP's U, which acts on other orbitals than our DFT code's, gave the d states 1 to 9 points more of the valence edge, in one made the lowest empty state another band's, and moved the d states' centre up by up to 0.4 eV and the anion's p down by up to 0.6 in the five where those were compared, while another choice of orbitals often changes a share by 10 to 60% of itself."}, "notes": ["Our DFT code projects the states on free atoms' orbitals, made orthogonal by Löwdin's method, and our own script averages over energy, so counts and shares are approximate.", "A shell's centre is the mean energy of the middle 80% of its filled states, over all its element's atoms, and its marks are the means around their 10% and 90% points. Its count includes its share of the bonds, so a formally empty shell has one too.", "What a shell has below the lowest energy that is counted, as in the 2s bands of N, O and F, is left out, so its count can be short.", "Energies are from the valence-band top, and states are counted down to −12 eV. A shell may have gaps between its marks, so its centre is a mean and needn't be a level. Weight in a distant band can pull a mark far out, and the centre too.", "The U lowers the filled states of the shell that it acts on and raises the empty ones, so these figures depend on its size.", "The shares of the highest filled and the lowest empty state are means over any states that are degenerate with them. Those within 0.3 eV can differ, since a flatter band nearby can outweigh that state.", "The rest of the states lies in shells that aren't named, such as most elements' outer s, or in no orbital, as between the atoms. Most metals' empty p shells aren't projected on, so their neighbours' counts and shares take in part of that weight.", "The d shell of Tb is wide enough to take in part of the neighbours' states, so its weight in the filled states can be too high.", "The remaining notes are on the crystal's structure and ground state.", "A real form can lie above another if it is made at high pressure or temperature. DFT can also misrank two forms, as r²SCAN puts rutile above anatase, and hcp Co above bcc.", "Tb is calculated as trivalent, with its 4f electrons held in the core, so their moment and levels are left out. Its PAW file is pslibrary's, regenerated with an added f projector that was set by agreement with VASP.", "Tb's filled 4f level can really lie above the anions' bands, and narrow the gap greatly.", "r²SCAN+U can choose the wrong magnetic order, or give one to a crystal that really has none."], "caution": "The crystal's structure or ground state is in some doubt; see the notes after the results.", "values": {"filled_shells": {"Tb 5d": {"electrons_per_atom": 1.1, "centre_eV": -4.46, "lower_mark_eV": -5.8, "upper_mark_eV": -2.1}, "Cr 3d": {"electrons_per_atom": 3.9, "centre_eV": -4.64, "lower_mark_eV": -5.9, "upper_mark_eV": -1.0}, "O 2p": {"electrons_per_atom": 4.8, "centre_eV": -3.73, "lower_mark_eV": -5.6, "upper_mark_eV": -1.9}}, "shares_within_0.3_eV_of_the_valence_band_top_percent": {"O 2p": 46, "Cr 3d": 46, "Tb 5d": 4, "the rest": 4}, "shares_within_0.3_eV_of_the_conduction_band_bottom_percent": {"Cr 3d": 58, "O 2p": 30, "Tb 5d": 9, "the rest": 3}, "shares_of_the_highest_filled_state_percent": {"O 2p": 49, "Cr 3d": 45, "Tb 5d": 2, "the rest": 4}, "shares_of_the_lowest_empty_state_percent": {"Cr 3d": 60, "O 2p": 25, "Tb 5d": 13, "the rest": 2}}, "structure": {"origin_choice": 2, "cell": {"a": 5.014, "c": 11.286}, "sites": [["Tb", "4a", 0, 0.25, 0.125], ["Cr", "4b", 0, 0.25, 0.625], ["O", "16f", 0.1412, 0.0065, 0.2977]], "relaxed_in": "r²SCAN+U (U = 1 eV on Cr)", "starting_structure": "a calculated one from the Materials Project"}, "ground_state": {"method": "r²SCAN+U", "program": "our DFT code", "energy_above_hull_meV_per_atom": 10, "magnetic_order_without_4f_moments": "antiferromagnetic", "kind_of_order_is_decided_in_this_method": false}, "notes_on_the_results": {"notes": ["The remaining notes are on the crystal's structure and ground state.", "The crystal lies 10 meV per atom above another structure of this formula, a measured one (COD 1008092) in space group I4_1/amd.", "The magnetic order is undecided, since the lowest states are too close to rank with confidence.", "The gap depends on the order: in r²SCAN+U and on the same k-points, another state, with a net moment of 1.0 μB per formula unit, has a gap that is 0.23 eV narrower.", "The electrons with a U may settle in several states, and this is the lowest that a search found in this cell.", "In our tests on oxides of tetravalent or pentavalent Cr, so narrow a gap in r²SCAN with a U was typically a quarter of HSE06's. So it may be several times too narrow, though the only one that we could set against measurement was too wide."]}, "run_times": {"this_property": ["Our DFT code, r²SCAN+U single point with density of states (12 atoms, 7×7×7 k-mesh, 12×12×12 k-mesh for the density of states, spin-polarised): 61 s on 16 vCPUs (AMD EPYC)."]}}